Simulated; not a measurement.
{"formula": "CrTi6O12", "space_group": "P-1", "property": "orbital make-up of the electronic states", "method": {"name": "r²SCAN+U (U = 1 eV on Cr and 1.4 eV on Ti), with Löwdin's projections of the states", "program": "our DFT code", "known_error": "In our tests on eleven compounds of Cr to Ni, VASP's U, which acts on other orbitals than our DFT code's, gave the d states 1 to 9 points more of the valence edge, in one made the lowest empty state another band's, and moved the d states' centre up by up to 0.4 eV and the anion's p down by up to 0.6 in the five where those were compared, while another choice of orbitals often changes a share by 10 to 60% of itself."}, "notes": ["Our DFT code projects the states on free atoms' orbitals, made orthogonal by Löwdin's method, and our own script averages over energy, so counts and shares are approximate.", "A shell's centre is the mean energy of the middle 80% of its filled states, over all its element's atoms, and its marks are the means around their 10% and 90% points. Its count includes its share of the bonds, so a formally empty shell has one too.", "What a shell has below the lowest energy that is counted, as in the 2s bands of N, O and F, is left out, so its count can be short.", "Energies are from the valence-band top, and states are counted down to −12 eV. A shell may have gaps between its marks, so its centre is a mean and needn't be a level. Weight in a distant band can pull a mark far out, and the centre too.", "The U lowers the filled states of the shell that it acts on and raises the empty ones, so these figures depend on its size.", "The shares of the highest filled and the lowest empty state are means over any states that are degenerate with them. Those within 0.3 eV can differ, since a flatter band nearby can outweigh that state.", "The rest of the states lies in shells that aren't named, such as most elements' outer s, or in no orbital, as between the atoms. Most metals' empty p shells aren't projected on, so their neighbours' counts and shares take in part of that weight.", "The remaining notes are on the crystal's structure and ground state.", "In our tests on oxides, the gap in r²SCAN with a U missed measured ones by 0.5 eV on average, and was about as often too wide as too narrow.", "r²SCAN+U can choose the wrong magnetic order, or give one to a crystal that really has none.", "With a U, an order of the d orbitals can distort a crystal far more than it really does."], "caution": "The crystal's structure or ground state is in some doubt; see the notes after the results.", "values": {"filled_shells": {"Cr 3d": {"electrons_per_atom": 4.1, "centre_eV": -3.85, "lower_mark_eV": -7.0, "upper_mark_eV": -2.0}, "Ti 3d": {"electrons_per_atom": 2.0, "centre_eV": -4.75, "lower_mark_eV": -7.3, "upper_mark_eV": -0.3}, "O 2p": {"electrons_per_atom": 5.0, "centre_eV": -5.28, "lower_mark_eV": -7.2, "upper_mark_eV": -3.4}}, "shares_within_0.3_eV_of_the_valence_band_top_percent": {"Ti 3d": 85, "O 2p": 12, "Cr 3d": 1, "the rest": 2}, "shares_within_0.3_eV_of_the_conduction_band_bottom_percent": {"Ti 3d": 88, "O 2p": 8, "Cr 3d": 2, "the rest": 2}, "shares_of_the_highest_filled_state_percent": {"Ti 3d": 83, "O 2p": 14, "Cr 3d": 1, "the rest": 2}, "shares_of_the_lowest_empty_state_percent": {"Ti 3d": 88, "O 2p": 6, "Cr 3d": 4, "the rest": 2}, "other_spins_edge_below_the_valence_band_top_eV": 2.83, "other_spins_edge_above_the_conduction_band_bottom_eV": 0.23, "top_and_bottom_have_opposite_spins": false}, "structure": {"cell": {"a": 5.836, "b": 5.886, "c": 11.752, "alpha": 100.12, "beta": 99.38, "gamma": 100.09}, "sites": [["Cr", "1a", 0, 0, 0], ["Cr", "1b", 0, 0, 0.5], ["Ti", "2i", 0.1309, 0.3077, 0.3034], ["Ti", "2i", 0.1467, 0.3197, 0.8015], ["Ti", "2i", 0.3024, 0.614, 0.0695], ["Ti", "2i", 0.3044, 0.6122, 0.5599], ["Ti", "2i", 0.3827, 0.8596, 0.3506], ["Ti", "2i", 0.4004, 0.854, 0.8341], ["O", "2i", 0.0422, 0.9181, 0.3334], ["O", "2i", 0.0825, 0.8776, 0.8479], ["O", "2i", 0.0841, 0.3217, 0.4706], ["O", "2i", 0.0919, 0.3153, 0.9602], ["O", "2i", 0.173, 0.5803, 0.2154], ["O", "2i", 0.1901, 0.5595, 0.7039], ["O", "2i", 0.3158, 0.9319, 0.5358], ["O", "2i", 0.3195, 0.9572, 0.0645], ["O", "2i", 0.4101, 0.1764, 0.7837], ["O", "2i", 0.4291, 0.1807, 0.2971], ["O", "2i", 0.4319, 0.5909, 0.9074], ["O", "2i", 0.439, 0.5794, 0.4154]], "relaxed_in": "r²SCAN+U (U = 1 eV on Cr and 1.4 eV on Ti)", "starting_structure": "a calculated one from the Alexandria database"}, "ground_state": {"method": "r²SCAN+U", "program": "our DFT code", "energy_above_hull_meV_per_atom": 18, "magnetic_order": "ferromagnetic"}, "notes_on_the_results": {"notes": ["The remaining notes are on the crystal's structure and ground state.", "The crystal's relaxation began in space group R-3 with 19 atoms in the primitive cell, and didn't keep that symmetry.", "The electrons with a U may settle in several states, and this is the lowest that a search found in this cell."]}, "run_times": {"this_property": ["Our DFT code, r²SCAN+U single point with density of states (76 atoms, 75 k-points, 300-point k-mesh for the density of states, spin-polarised): 16 min on 32 vCPUs (AMD EPYC)."]}}